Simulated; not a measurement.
{"formula": "HfZr4N4", "space_group": "I4/m", "property": "vacancy", "of": {"defect": "Hf vacancy", "charge": 0}, "method": {"name": "r²SCAN supercell, relaxed in a fixed cell", "program": "dft", "known_error": "In 25 pure metals the vacancy's energy was 0.3 eV from the measured one on average and up to 1.1 eV off; no alloy or metallic compound was checked, and of magnetic compounds only two oxides, whose O vacancies were 0.3 and 0.9 eV too high."}, "notes": ["It is in a supercell of 72 atoms that repeats every 10.1 Å.", "In the compound the chemical potential of Hf is at most its element's, and wherever it is lower, the vacancy costs less by as much.", "The values leave out spin–orbit coupling."], "values": {"formation_energy_with_its_atom_put_in_its_element_eV": 2.63, "the_same_with_no_atom_moved_eV": 3.26, "element_as": "hcp Hf (space group P6_3/mmc)", "change_of_net_moment_muB": 0.0}, "structure": {"cell": {"a": 7.176, "c": 4.661}, "sites": [["Hf", "2a", 0, 0, 0], ["Zr", "8h", 0.193, 0.3951, 0], ["N", "8h", 0.0988, 0.7019, 0]], "relaxed_in": "r²SCAN", "starting_structure": "a calculated one from the Alexandria database"}, "ground_state": {"method": "r²SCAN", "program": "dft", "energy_above_hull_meV_per_atom": 27, "magnetic_order": "none"}, "notes_on_the_results": {"notes": ["Relaxing moves the nearest atoms: 4 N by 0.09 Å outwards.", "A learned potential (PET-OMat) gave DFT its first guess, and found no other low minimum by pushing the atoms around this vacancy."]}, "run_times": {"this_property": ["The learned potential PET-OMat, relaxations of a supercell with a vacancy (71 atoms, 1 defect position): 23 s on 16 vCPUs (Intel Xeon).", "r²SCAN relaxation in a fixed cell, 2 runs (16 k-points): 28 s (71 atoms, 6 steps) and 41 s (72 atoms, 4 steps) on 16 vCPUs (Intel Xeon).", "r²SCAN single point, 3 runs (71 atoms): from 16 s (16 k-points, spin-polarised) to 67 s (144 k-points) on 16 vCPUs, summing to 2.0 min.", "r²SCAN single point, 2 runs: 28 s (71 atoms, 16 k-points) and 42 s (9 atoms, 128 k-points) on 4 vCPUs.", "r²SCAN single point (9 atoms, 1,152 k-points): 4 s on one H100 GPU.", "Together these used 61 vCPU-minutes and 4 s of an H100.", "Its runs, timed or not, include those on the perfect crystal, but not any shared ones behind its element's energy."]}}